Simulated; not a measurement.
{"formula": "C16H10BrNO3", "space_group": "P-1", "property": "orbital make-up of the electronic states", "method": {"name": "r²SCAN+rVV10, with Löwdin's projections of the states", "program": "our DFT code", "known_error": "In our tests on 61 crystals, our DFT code and VASP agreed within 0.05 eV on a centre and 1 point on a share nine times in ten, but another choice of orbitals often changes a share by 10 to 60% of itself, and typically moves a centre by 0.1 eV, or by 0.3 for an early metal's d and 0.7 for a metal's p."}, "notes": ["Our DFT code projects the states on free atoms' orbitals, made orthogonal by Löwdin's method, and our own script averages over energy, so counts and shares are approximate.", "A shell's centre is the mean energy of the middle 80% of its filled states, over all its element's atoms, and its marks are the means around their 10% and 90% points. Its count includes its share of the bonds, so a formally empty shell has one too.", "Energies are from the valence-band top, and states are counted down to −12 eV. A shell may have gaps between its marks, so its centre is a mean and needn't be a level. Weight in a distant band can pull a mark far out, and the centre too.", "The shares of the highest filled and the lowest empty state are means over any states that are degenerate with them. Those within 0.3 eV can differ, since a flatter band nearby can outweigh that state.", "The rest of the states lies in shells that aren't named, such as most elements' outer s, or in no orbital, as between the atoms.", "These states are calculated without spin–orbit coupling, which would split Br 4p.", "The remaining notes are on the crystal's structure and ground state.", "In a crystal of molecules, the gap in r²SCAN+rVV10 was typically 35 to 45% narrower than by G₀W₀ in our tests."], "caution": "Some of these results are doubtful; see the notes after them.", "values": {"filled_shells": {"C 2p": {"electrons_per_atom": 2.6, "centre_eV": -5.18, "lower_mark_eV": -9.7, "upper_mark_eV": -1.2}, "H 1s": {"electrons_per_atom": 0.7, "centre_eV": -6.24, "lower_mark_eV": -10.1, "upper_mark_eV": -3.5}, "O 2p": {"electrons_per_atom": 4.4, "centre_eV": -4.04, "lower_mark_eV": -8.0, "upper_mark_eV": -0.9}, "N 2p": {"electrons_per_atom": 3.7, "centre_eV": -6.17, "lower_mark_eV": -10.7, "upper_mark_eV": -0.9}, "Br 4p": {"electrons_per_atom": 5.0, "centre_eV": -2.67, "lower_mark_eV": -5.8, "upper_mark_eV": -1.2}}, "shares_within_0.3_eV_of_the_valence_band_top_percent": {"C 2p": 59, "N 2p": 16, "Br 4p": 13, "O 2p": 10, "the rest": 1}, "shares_within_0.3_eV_of_the_conduction_band_bottom_percent": {"C 2p": 70, "O 2p": 22, "N 2p": 5, "the rest": 3}, "shares_of_the_highest_filled_state_percent": {"C 2p": 58, "N 2p": 18, "Br 4p": 13, "O 2p": 10, "the rest": 1}, "shares_of_the_lowest_empty_state_percent": {"C 2p": 70, "O 2p": 22, "N 2p": 6, "the rest": 3}}, "structure": {"cell": {"a": 5.63, "b": 7.844, "c": 14.448, "alpha": 96.38, "beta": 99.61, "gamma": 91.53}, "sites": [["C", "2i", 0.0197, 0.2472, 0.4124], ["C", "2i", 0.0312, 0.127, 0.8669], ["C", "2i", 0.0678, 0.3472, 0.2368], ["C", "2i", 0.0822, 0.4016, 0.1446], ["C", "2i", 0.0858, 0.2643, 0.701], ["C", "2i", 0.1232, 0.8285, 0.2932], ["C", "2i", 0.1243, 0.6497, 0.9272], ["C", "2i", 0.1417, 0.7401, 0.7501], ["C", "2i", 0.1517, 0.8984, 0.2115], ["C", "2i", 0.1677, 0.7905, 0.6627], ["C", "2i", 0.2316, 0.3346, 0.4012], ["C", "2i", 0.2418, 0.2229, 0.8629], ["C", "2i", 0.2548, 0.3834, 0.3143], ["C", "2i", 0.2679, 0.2892, 0.779], ["C", "2i", 0.3184, 0.7355, 0.9077], ["C", "2i", 0.4565, 0.2014, 0.0244], ["H", "2i", 0.0018, 0.2063, 0.4802], ["H", "2i", 0.0074, 0.0725, 0.9301], ["H", "2i", 0.1065, 0.3189, 0.637], ["H", "2i", 0.122, 0.6171, 0.9979], ["H", "2i", 0.3132, 0.973, 0.2069], ["H", "2i", 0.3315, 0.8598, 0.6555], ["H", "2i", 0.3776, 0.3621, 0.4607], ["H", "2i", 0.4166, 0.4513, 0.3038], ["H", "2i", 0.4322, 0.3625, 0.7765], ["H", "2i", 0.4378, 0.6554, 0.0733], ["O", "2i", 0.2589, 0.4863, 0.1298], ["O", "2i", 0.3128, 0.1024, 0.0482], ["O", "2i", 0.3318, 0.7799, 0.8216], ["N", "2i", 0.4318, 0.2618, 0.939], ["Br", "2i", 0.3718, 0.8623, 0.4014]], "relaxed_in": "r²SCAN+rVV10", "starting_structure": "a measured one from the Crystallography Open Database"}, "ground_state": {"method": "r²SCAN+rVV10", "program": "our DFT code", "energy_above_hull_meV_per_atom": 275, "magnetic_order": "none"}, "notes_on_the_results": {"notes": ["What a shell has below the lowest energy that is counted, as in the 2s bands of N, O and F, is left out, so its count can be short. That limit may run through a band here, so the marks and centres of H 1s and N 2p may depend on it."]}, "run_times": {"this_property": ["Our DFT code, r²SCAN+rVV10 single point with density of states (62 atoms, 60 k-points, 280-point k-mesh for the density of states): 1.8 min on 16 vCPUs (AMD EPYC)."]}}